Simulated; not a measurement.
{"formula": "K2RaIrO4", "space_group": "I-4m2", "property": "magnetocrystalline anisotropy and orbital moments", "method": {"name": "r²SCAN with spin–orbit coupling", "program": "dft", "known_error": "Our tests hardly cover such a crystal, and so don't give its error."}, "notes": ["In the calculated order, spins are opposed in all of the Ir–Ir pairs at 5.77 Å and in none at 6.36 Å. The real crystal's pattern can be another.", "With 4d and 5d ions we have set three insulators against measurements, whose sizes are uncertain by a factor of two or three. For SrRu₂O₆ and NaOsO₃ r²SCAN gave the measured easy axis, but a smaller size, by up to about five times, or fifteen with canting left out. For (NH₄)₂ReF₆, with rubidium standing in for its ammonium, it gave about twice the size that a powder's susceptibility suggests, and the other sign.", "The finest k-mesh has 216 points, with a smearing of 0.05 eV.", "The anisotropy is for 0 K, and includes the dipolar energy.", "The remaining notes are on the crystal's structure and ground state.", "Nearly all the compounds of Ra from which the hull is built are copies of like elements' compounds, so a missing competing phase is likelier than usual.", "With spin–orbit coupling a gap in r²SCAN is usually too narrow, so it needn't be nearer the real one than the gap without.", "The magnetic orders were compared without spin–orbit coupling, which is strong on Ir, and can change which is lowest.", "r²SCAN can choose the wrong magnetic order, or give one to a crystal that really has none."], "caution": "Some of these results are doubtful; see the notes after them.", "structure": {"cell": {"a": 6.361, "c": 7.219}, "sites": [["K", "2a", 0, 0, 0], ["K", "2c", 0, 0.5, 0.25], ["Ra", "2b", 0, 0, 0.5], ["Ir", "2d", 0, 0.5, 0.75], ["O", "8h", 0.288, 0.788, 0.25]], "relaxed_in": "r²SCAN", "starting_structure": "a guess, made by putting other elements into another crystal's structure, with its cell estimated from like compounds, by learned potentials and a fit to DFT's volumes"}, "values": {"anisotropy_constant_MJ_per_m3": 13.9, "anisotropy_energy_meV_per_magnetic_atom": 13, "easy_axis": "c", "direction_is_clear_of_the_known_error": null}, "ground_state": {"method": "r²SCAN", "program": "dft", "energy_above_hull_meV_per_atom": 0, "magnetic_order": "antiferromagnetic"}, "notes_on_the_results": {"notes": ["These values may be far off, even in sign, since it is an insulator whose Ir has 4 of one spin's d orbitals, and 1 of the other's, over 80% full.", "The anisotropy is from self-consistent runs with spin–orbit coupling, since second variation fails for it. In r²SCAN, without the coupling, the spin moments within atomic spheres are Ir ±1.16, O ±0.27 μB. Without spin–orbit coupling, and on a rough k-mesh, the gap is about 1.0 eV. With the coupling, the narrowest in the self-consistent runs is 0.88 eV.", "The easy axis comes out as c. Spins at right angles to it, along a, cost 12.65 meV per magnetic atom more, so K = 13.87 MJ/m³.", "No orbital moments are given, since they come from second variation, which fails for this crystal.", "The remaining notes are on the crystal's structure and ground state.", "Without a U, the gap in r²SCAN of a compound with moments on an open d shell can be several times too narrow."]}, "run_times": {"this_property": ["r²SCAN single point with force-theorem magnetic anisotropy, stopped by an error (16 atoms, 54 k-points, spin-polarised): 76 s on 16 vCPUs (Intel Xeon).", "r²SCAN single point (16 atoms, 54 k-points, spin-polarised): 36 s on 4 vCPUs (Intel Xeon).", "pymatgen, Ewald sums of magnetic dipoles: 2 s on 4 vCPUs (AMD EPYC).", "r²SCAN+SOC single point, 6 runs (16 atoms): from 94 s (54 k-points) to 5.2 min (216 k-points) on 16 vCPUs (Intel Xeon), summing to 18 min.", "Together these used 5.2 vCPU-hours."]}}